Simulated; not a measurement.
{"formula": "SrFeRhGe2", "space_group": "I-4m2", "property": "orbital make-up of the electronic states", "method": {"name": "r²SCAN, with Löwdin's projections of the states", "program": "our DFT code", "known_error": "In our tests on 61 crystals, our DFT code and VASP agreed within 0.05 eV on a centre and 1 point on a share nine times in ten, but another choice of orbitals often changes a share by 10 to 60% of itself, and typically moves a centre by 0.1 eV, or by 0.3 for an early metal's d and 0.7 for a metal's p."}, "notes": ["Our DFT code projects the states on free atoms' orbitals, made orthogonal by Löwdin's method, and our own script averages over energy, so counts and shares are approximate.", "A shell's centre is the mean energy of the middle 80% of its filled states, over all its element's atoms, and its marks are the means around their 10% and 90% points. Its count includes its share of the bonds, so a formally empty shell has one too.", "Energies are from the Fermi level, and states are counted down to −12 eV, or −17 for Ge 4s and Ge 4p. A shell may have gaps between its marks, so its centre is a mean and needn't be a level. Weight in a distant band can pull a mark far out, and the centre too.", "Densities of states are of both spins, and are converged to about 5%, except beside narrow peaks and in dips. Those at the Fermi level are averaged over about 0.1 eV, so beside a steep edge they take in its tail.", "The rest of the states lies in shells that aren't named, such as most elements' outer s, or in no orbital, as between the atoms. Most metals' empty p shells aren't projected on, so their neighbours' counts and shares take in part of that weight.", "The empty d shell of Sr is projected on for the shares, and not for the counts.", "The d shell of Sr is wide enough to take in part of the neighbours' states, so its weight at the Fermi level can be too high.", "The remaining notes are on the crystal's structure and ground state.", "r²SCAN puts the magnetic metals Cr, Fe and Co too low in energy beside many of their compounds, so one that has been made can seem unstable, most of all where that element is among its competing phases.", "r²SCAN can give a metal moments that are too large, or that the real one lacks, and can choose the wrong order."], "caution": "The crystal's structure or ground state is in some doubt; see the notes after the results.", "structure": {"cell": {"a": 4.149, "c": 10.931}, "sites": [["Sr", "2a", 0, 0, 0], ["Fe", "2c", 0, 0.5, 0.25], ["Rh", "2d", 0, 0.5, 0.75], ["Ge", "4e", 0, 0, 0.3692]], "relaxed_in": "r²SCAN", "starting_structure": "a calculated one from the Alexandria database"}, "values": {"filled_shells": {"Fe 3d": {"electrons_per_atom": 6.7, "centre_eV": -2.71, "lower_mark_eV": -4.3, "upper_mark_eV": -0.6}, "Rh 4d": {"electrons_per_atom": 8.5, "centre_eV": -2.82, "lower_mark_eV": -4.6, "upper_mark_eV": -1.0}, "Ge 4s": {"electrons_per_atom": 1.5, "centre_eV": -8.98, "lower_mark_eV": -10.2, "upper_mark_eV": -4.3}, "Ge 4p": {"electrons_per_atom": 3.2, "centre_eV": -3.07, "lower_mark_eV": -5.2, "upper_mark_eV": -0.8}}, "states_at_the_fermi_level_per_eV_per_atom": 0.39, "mean_states_per_eV_per_atom_in_ranges_from_the_fermi_level": {"−1.5 to 0 eV": 0.65, "−0.3 to 0 eV": 0.48, "0 to 0.3 eV": 0.35, "0 to 1.5 eV": 0.6}, "shares_at_the_fermi_level_percent": {"Fe 3d": 40, "Ge 4p": 22, "Rh 4d": 20, "Sr 4d": 10, "Ge 4s": 2, "the rest": 5}, "states_at_the_fermi_level_per_eV_per_atom_of_its_element": {"Sr 4d": 0.2, "Fe 3d": 0.78, "Rh 4d": 0.4, "Ge 4s": 0.024, "Ge 4p": 0.21}}, "ground_state": {"method": "r²SCAN", "program": "our DFT code", "energy_above_hull_meV_per_atom": 75, "magnetic_order": "antiferromagnetic"}, "notes_on_the_results": {"notes": ["Within 1.5 eV of the Fermi level the density of states, per eV and atom and averaged over about 0.1 eV, is highest (0.95) at +0.60 eV. It stays above half of that from +0.33 to +1.38 eV. Within 1.5 eV of the Fermi level it is lowest (0.35) at +0.15 eV.", "The remaining notes are on the crystal's structure and ground state.", "In its magnetic order, a distortion strains the crystal by up to 0.8% and shifts atoms by up to 0.02 Å, which is averaged out in the structure that is given."]}, "run_times": {"this_property": ["Our DFT code, r²SCAN single point with density of states, 2 runs (10 atoms, 405 k-points, 2,601-point k-mesh for the density of states, spin-polarised): 2.6 min each on 16 vCPUs (AMD EPYC).", "Of these, the runs added for the analysis of the shells (methods run: r²SCAN) used 42 vCPU-minutes.", "Of these, the runs added for the analysis of the Fermi level (methods run: r²SCAN) used 41 vCPU-minutes.", "A calculation may also rest on runs that weren't added for it."]}}